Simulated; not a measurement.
{"formula": "NiAuO2", "space_group": "R-3m", "property": "band gap", "method": {"name": "HSE06, without phonons or spin–orbit coupling", "program": "dft", "known_error": "In our tests HSE06 left no gap in two magnets that are measured to have one of about 1 eV or more."}, "notes": ["The calculation keeps the crystal's symmetry, so it could miss a gap that needs orbitals or charges to order, or atoms to pair.", "The remaining notes are on the crystal's structure and ground state.", "r²SCAN+U can choose the wrong magnetic order, or give one to a crystal that really has none."], "caution": "The crystal's structure or ground state is in some doubt; see the notes after the results.", "values": {"band_gap_eV": 0.0, "sizes_of_the_largest_moments_within_atomic_spheres_μB": {"Ni": 1.41, "Au": 0.23}}, "structure": {"cell": {"a": 2.98, "c": 18.051}, "sites": [["Ni", "3a", 0, 0, 0], ["Au", "3b", 0, 0, 0.5], ["O", "6c", 0, 0, 0.3892]], "relaxed_in": "r²SCAN+U (U = 2.4 eV on Ni)", "starting_structure": "a calculated one from the Materials Project"}, "ground_state": {"method": "r²SCAN+U", "program": "dft", "energy_above_hull_meV_per_atom": 0, "band_gap_eV": 0.0, "band_gap_with_spin_orbit_eV": 0.0, "magnetic_order": "ferromagnetic", "kind_of_order_is_decided_in_this_method": false}, "notes_on_the_results": {"notes": ["It isn't counted as a half-metal in HSE06: the minority spin has a gap of 2.98 eV, but the Fermi level lies at or beyond its lower edge.", "The remaining notes are on the crystal's structure and ground state.", "The magnetic order is undecided, since the lowest states are too close to rank with confidence.", "The crystal comes out as a metal with its U, which suits insulators: a U favours moments, and an order of charges or orbitals that would open a gap can be missed."]}, "run_times": {"this_property": ["HSE06 single point with band energies, 2 runs (4 atoms, 432 k-points, bands at 6 k-points, spin-polarised): 25 to 26 s each on 16 vCPUs (AMD EPYC).", "PBEsol+U single point, 2 runs (4 atoms, 50 k-points, spin-polarised): 5 s each on 4 vCPUs (AMD EPYC).", "PBEsol+U search for the lowest filling of the orbitals (4 atoms, 50 k-points, spin-polarised, light settings): 3 s on 4 vCPUs (AMD EPYC).", "Together these used 14 vCPU-minutes."]}}